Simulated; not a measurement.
{"formula": "Sb2TeSe2", "space_group": "R3m", "property": "Seebeck coefficient against doping and temperature", "of": {"carriers": "electrons"}, "method": {"name": "Boltzmann equation at a constant relaxation time, on r²SCAN's bands with spin–orbit coupling and without rVV10", "program": "The DFT code and BoltzTraP2 26.3.1", "known_error": "In our tests on 18 doped crystals with gaps under 1 eV in r²SCAN, it missed 76 measured coefficients by 24 μV/K in the median, and nine in ten by under 100. Our checks add no k-points between the lines that a note describes, so a value can occasionally be off by several times what they show, above all where many bands cross near an edge, as in a supercell."}, "notes": ["Each mass is that of one parabolic band with as many electrons and the same conductivity or Seebeck coefficient. Those are of the electrons alone, and count the undoped crystal's own among them.", "The values without an axis are for grains of all orientations side by side.", "While one sign of carrier conducts, the coefficient depends on how the relaxation time changes with energy, and not on its length. The second set of values has scattering in proportion to the density of states, which in doped crystals missed measurements by more, nearly always falling short, and sometimes had the wrong sign.", "Doping only moves the Fermi level in the static crystal's bands, which is crude at 10²¹ per cm³. Phonon drag and polarons are left out, and whether the crystal can be so doped or so heated isn't calculated.", "The remaining notes are on the crystal's structure and ground state.", "The ground state's two gaps alone don't show whether spin–orbit coupling has inverted the bands.", "Without spin–orbit coupling, a narrow gap in r²SCAN+rVV10 of a compound of Sb, Te, Hg or Tl can be too wide as well as too narrow.", "With spin–orbit coupling a gap in r²SCAN+rVV10 is usually too narrow, unless the bands are inverted, so it needn't be nearer the real one than the gap without."], "caution": "Some of these results are doubtful; see the notes after them.", "values": {"net_doping_per_cm3": [1e+18, 1e+19, 1e+20, 1e+21], "seebeck_coefficient_microvolt_per_K": {"300 K": [-306, -130, -53, null], "600 K": [-34, -202, -110, null], "900 K": [34, -73, -168, null]}, "seebeck_coefficient_with_scattering_by_density_of_states_microvolt_per_K": {"300 K": [-272, -85, -5, null], "600 K": [-152, -144, -28, null], "900 K": [-110, -121, -56, null]}, "seebeck_coefficient_by_axis_microvolt_per_K": {"a": {"300 K": [-308, -132, -56, null], "600 K": [null, -210, -112, null], "900 K": [-4, -103, -166, null]}, "c": {"300 K": [-292, -116, -25, null], "600 K": [146, -145, -97, null], "900 K": [209, 94, -193, null]}}, "conductivity_over_relaxation_time_1e18_per_ohm_m_s": {"300 K": [0.14, 1.3, 8.3, null], "600 K": [0.44, 1.1, 7.9, null], "900 K": [1.8, 2.0, 7.6, null]}, "conductivity_over_relaxation_time_by_axis_1e18_per_ohm_m_s": {"a": {"300 K": [0.19, 1.6, 11, null], "600 K": [0.55, 1.5, 11, null], "900 K": [2.2, 2.6, 10, null]}, "c": {"300 K": [0.064, 0.52, 2.1, null], "600 K": [0.23, 0.42, 2.0, null], "900 K": [1.0, 0.91, 2.3, null]}}, "undoped_seebeck_coefficient_microvolt_per_K": {"300 K": -17, "600 K": null, "900 K": 48}, "undoped_seebeck_coefficient_with_scattering_by_density_of_states_microvolt_per_K": {"300 K": -66, "600 K": -123, "900 K": -107}, "undoped_seebeck_coefficient_by_axis_microvolt_per_K": {"a": {"300 K": null, "600 K": null, "900 K": 9}, "c": {"300 K": 140, "600 K": 224, "900 K": 220}}, "undoped_conductivity_over_relaxation_time_1e18_per_ohm_m_s": {"300 K": 0.016, "600 K": 0.43, "900 K": 1.8}, "undoped_conductivity_over_relaxation_time_by_axis_1e18_per_ohm_m_s": {"a": {"300 K": 0.019, "600 K": 0.52, "900 K": 2.2}, "c": {"300 K": 0.0092, "600 K": 0.24, "900 K": 1.0}}, "undoped_carriers_of_each_sign_per_cm3": {"300 K": 5.9e+16, "600 K": 2.1e+18, "900 K": 1.1e+19}, "fermi_level_above_the_conduction_band_bottom_eV": {"300 K": [-0.04, 0.04, 0.22, null], "600 K": [-0.08, 0.0, 0.2, null], "900 K": [-0.06, -0.03, 0.16, null]}, "conductivity_mass_in_electron_masses": {"300 K": [0.2, 0.22, 0.34, null], "600 K": [0.25, 0.27, 0.36, null], "900 K": [0.31, 0.32, 0.37, null]}, "seebeck_mass_in_electron_masses": {"300 K": [0.24, 0.23, 0.39, null], "600 K": [0.28, 0.29, 0.44, null], "900 K": [0.39, 0.4, 0.55, null]}, "highest_power_factor_over_relaxation_time_1e10_W_per_m_K2_s": {"300 K": 12, "600 K": 40, "900 K": 74}, "doping_at_that_power_factor_per_cm3": {"300 K": 7e+20, "600 K": 8e+20, "900 K": 1e+21}, "seebeck_coefficient_at_that_power_factor_microvolt_per_K": {"300 K": -51, "600 K": -89, "900 K": -113}, "with_a_coefficient_of_at_least_100_microvolt_per_K": {"highest_power_factor_over_relaxation_time_1e10_W_per_m_K2_s": {"300 K": 2.2, "600 K": 11}, "doping_at_that_power_factor_per_cm3": {"300 K": 7e+18, "600 K": 1e+20}, "seebeck_coefficient_at_that_power_factor_microvolt_per_K": {"300 K": -158, "600 K": -100}}, "gap_of_these_bands_eV": 0.23}, "structure": {"cell": {"a": 4.116, "c": 29.681}, "sites": [["Sb", "3a", 0, 0, 0], ["Sb", "3a", 0, 0, 0.2097], ["Te", "3a", 0, 0, 0.3928], ["Se", "3a", 0, 0, 0.6041], ["Se", "3a", 0, 0, 0.8258]], "relaxed_in": "r²SCAN+rVV10", "starting_structure": "a calculated one from the Materials Project"}, "ground_state": {"method": "r²SCAN+rVV10", "program": "dft", "energy_above_hull_meV_per_atom": 9, "magnetic_order": "none"}, "notes_on_the_results": {"notes": ["The undoped crystal's own electrons and holes change the coefficient by 10 μV/K or more up to 10¹⁹ per cm³ at 600 K and up to 10¹⁹ at 900 K, and the second set's often at heavier doping and lower temperature too. Those values, of which some even have their sign reversed, hang on the gap, and on giving electrons and holes the same relaxation time. r²SCAN usually makes a gap too narrow. HSE06 gives these bands a gap of 0.32 eV.", "The bands have a gap of 0.23 eV, against a gap of 0.56 eV without spin–orbit coupling.", "Within 0.3 eV of their bottom, the conduction bands have minima at a point near k = (0.02, 0.02, 0) (one valley, with one spin). Here k is in the reciprocal axes of the conventional cell. Valleys with a barrier of under 15 meV between them count as one. Where the coupling parts the spins, a valley that is named for a point may lie beside it. Where two bands cross, the interpolation can make the crossing look like a valley.", "The sums count the calculated bands' states within 1.2 eV of the band edges, with BoltzTraP2's limit on the Fermi function's argument (fd._FD_XMAX) set to 60. For the second set, our script finds the mean squared velocity at each energy in bins of 0.005 meV, on up to eight randomly shifted k-meshes.", "BoltzTraP2 interpolated the bands from 1,841 k-points that symmetry leaves distinct, and misses further points near the edges by about 2 meV. The crystal's lattice planes lie up to 9.9 Å apart, so each k-point near a band edge was put on a line of 16 across the zone, at right angles to those planes. As a check, the sums were repeated with lines of half as many, and with a Fourier series that is smoother from one line to the next, and on a coarser mesh of the interpolated bands, each time with other random shifts. That changes the given tables of Seebeck coefficients and conductivities by 5% or less, with a coefficient's size taken as at least 86 μV/K and at most 500. Any that it changes by over 5%, or doesn't give, is null, as is an axis's coefficient wherever its conductivity is. So is any mass or power factor that rests on one, or itself changes by over 10%, or whose best doping isn't settled.", "The undoped values hang on the gap, and the coefficient above all on the assumption that electrons and holes have the same relaxation time. At 900 K the two sets disagree even in its sign, so the bands alone don't settle it. At 300 K they hold only for a perfect crystal, since a real one's defects can outnumber so few carriers.", "A Seebeck coefficient is also null where the Fermi level would lie over 0.5 eV beyond the gap, which wasn't calculated.", "The highest power factor is sought among the dopings of 10¹⁷ to 10²¹ per cm³ that give the coefficient the carriers' own sign, and leave the Fermi level within 0.5 eV of the gap. At 300, 600 and 900 K it is still rising at one of those limits. At 300 and 600 K its coefficient is under 100 μV/K in size, so the carriers' own conduction of heat would leave a poor thermoelectric.", "The remaining notes are on the crystal's structure and ground state.", "Learned potentials relaxed some other structures of this formula and put them higher, and DFT didn't calculate them, so one may still be lower."]}, "run_times": {"this_property": ["r²SCAN single point, 2 runs (5 atoms): 4 s (100 k-points) and 9 s (338 k-points) on 4 vCPUs (AMD EPYC).", "r²SCAN single point with band energies, 3 runs (5 atoms, 200 k-points): from 10 s (bands at 10 k-points) to 19 s (bands at 104 k-points) on 4 vCPUs, summing to 47 s.", "r²SCAN+SOC single point with band energies, 4 runs (5 atoms, 144 k-points): from 13 s (bands at 33 k-points) to 37 s (bands at 170 k-points) on 16 vCPUs (AMD EPYC), summing to 1.7 min.", "r²SCAN+SOC single point with band energies, 6 runs (5 atoms, 144 k-points): from 4.4 min to 11 min (both of those: bands at 246 k-points) on 4 vCPUs (Intel Xeon), summing to 45 min.", "BoltzTraP2, band interpolation and Boltzmann transport, 4 runs (5 atoms, 12 bands): from 70 s to 3.1 min (both of those: 1,841 irreducible k-points) on 4 vCPUs (AMD EPYC), summing to 8.3 min.", "BoltzTraP2, band interpolation and search for valleys (5 atoms, 12 bands, 370 irreducible k-points): 18 s on 4 vCPUs (AMD EPYC).", "Together these used 4.1 vCPU-hours."]}}